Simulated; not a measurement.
{"formula": "Ca4Ir2Zn3", "space_group": "C2/m", "property": "relaxed structure and formation energy", "method": {"name": "r²SCAN", "program": "our DFT code", "known_error": "On alloys and other crystals with few anions or none in our tests, it missed measured formation enthalpies by 0.05 eV per atom and volumes by 1.5% on average. Its competing phases and elements may have used any of our builds. Put on one zero, their energies agreed within 0.13 meV per atom in nine of ten, but about one magnetic run in fifty ended in another state."}, "notes": ["A learned potential took the relaxation's first steps, and DFT finished it. No distortion of lower symmetry was looked for, except any that an order of spins or orbitals brings, so the crystal may be unstable against one.", "The values with spin–orbit coupling rest on a further run, with no atom moved. All the others leave it out. In our tests on six compounds, our DFT code and VASP differed by 0.01 eV per atom on average in the coupling's effect on the formation energy.", "The hull is built from a list of measured and predicted phases of these elements, in the same method. Most of those were relaxed by a learned potential and then loosely by DFT, which in a few left the potential's cell as it was.", "In our tests the cohesive energies of 22 transition metals missed by 0.4 eV per atom on average, and a compound carries its elements' errors in proportion.", "The states at the Fermi level are averaged over about 0.1 eV.", "A label such as Ca1 counts that element's sites, in the structure's order.", "The formation energy is relative to fcc Ca, fcc Ir and hcp Zn.", "Our list of phases has no other structure of this formula, so none was compared."], "values": {"formation_energy_eV_per_atom": -0.381, "energy_above_hull_meV_per_atom": 50, "cohesive_energy_eV_per_atom": 3.38, "band_gap_eV": 0.0, "states_at_fermi_level_per_eV_per_atom": 0.45, "unenhanced_sommerfeld_coefficient_mJ_per_K2_per_mol_of_atoms": 1.06, "density_g_per_cm3": 5.87, "volume_Å3_per_atom": 23.29, "magnetic_order": "none", "formation_energy_with_spin_orbit_eV_per_atom": -0.367, "band_gap_with_spin_orbit_eV": 0.0, "states_at_fermi_level_with_spin_orbit_per_eV_per_atom": 0.45, "dimensions_of_bonding": 3, "is_polar": false, "nearest_neighbours_Å": {"Ir–Zn": 2.52, "Ca–Ir": 2.82}, "neighbours": {"Ca1": "3 Ir (2 at 2.99 and 1 at 3.14 Å), 4 Zn (1 at 3.11, 2 at 3.28 and 1 at 3.37 Å) and 5 Ca (2 at 3.45, 1 at 3.65 and 2 at 3.70 Å)", "Ca2": "2 Ir at 2.82 and 3.05 Å, 6 Zn (2 at 3.17, 2 at 3.22 and 2 at 3.25 Å) and 4 Ca (1 at 3.43, 1 at 3.65 and 2 at 3.70 Å)", "Ir": "4 Zn (2 at 2.52 and 2 at 2.61 Å) and 5 Ca at 2.82 to 3.14 Å", "Zn1": "4 Ir at 2.61 Å, 2 Zn at 2.75 Å and 6 Ca (4 at 3.17 and 2 at 3.37 Å)", "Zn2": "2 Ir at 2.52 Å, 1 Zn at 2.75 Å and 7 Ca at 3.11 to 3.28 Å"}, "shortest_distances_of_other_pairs_Å": {"Ir–Ir": 3.28}, "lowest_mixture_of_other_formulas": [{"formula": "Ca3IrZn2", "space_group": "Pnma", "share_of_atoms": 0.5, "formation_energy_eV_per_atom": -0.378, "structure_is_from": "Alexandria"}, {"formula": "Ca4Ir3Zn3", "space_group": "Cm", "share_of_atoms": 0.417, "formation_energy_eV_per_atom": -0.494, "structure_is_from": "our own calculations"}, {"formula": "Ca2IrZn3", "space_group": "P6_3/mmc", "share_of_atoms": 0.083, "formation_energy_eV_per_atom": -0.436, "structure_is_from": "Alexandria"}], "energy_above_that_mixture_meV_per_atom": 50}, "structure": {"cell": {"a": 15.587, "b": 4.061, "c": 7.002, "beta": 108.92}, "sites": [["Ca", "4i", 0.2288, 0, 0.1786], ["Ca", "4i", 0.4258, 0, 0.6354], ["Ir", "4i", 0.4054, 0, 0.0546], ["Zn", "2a", 0, 0, 0], ["Zn", "4i", 0.0978, 0, 0.7358]], "relaxed_in": "r²SCAN", "before_relaxation": {"source": "a calculated one from the Alexandria database", "space_group": "C2/m", "cell": {"a": 15.603, "b": 4.129, "c": 7.009, "beta": 108.88}, "sites": [["Ca", "4i", 0.2285, 0, 0.1781], ["Ca", "4i", 0.4253, 0, 0.6376], ["Ir", "4i", 0.4038, 0, 0.0553], ["Zn", "2a", 0, 0, 0], ["Zn", "4i", 0.0981, 0, 0.7299]]}}, "notes_on_the_results": {"notes": ["No lower state came from starting with parallel spins."]}, "run_times": {"relaxation_and_ground_state": ["The learned potential PET-MAD, first guess at the structure, which DFT may not use (9 atoms): 11 s on 4 vCPUs (AMD EPYC).", "Our DFT code, r²SCAN single point, 2 runs (9 atoms): 13 s (160 k-points, light settings) and 18 s (48 k-points, spin-polarised) on 4 vCPUs (AMD EPYC).", "Our DFT code, r²SCAN single point, 3 runs (9 atoms): from 10 s (160 k-points, spin-polarised, light settings) to 11 s (432 k-points) on 16 vCPUs (AMD EPYC), summing to 31 s.", "Our DFT code, r²SCAN relaxation (9 atoms, 200 k-points, 5 steps): 13 s on 16 vCPUs (AMD EPYC).", "Our DFT code, r²SCAN single point with band energies (9 atoms, 225 k-points, bands at 282 k-points): 13 s on 16 vCPUs (AMD EPYC).", "Our DFT code, r²SCAN single point with density of states (9 atoms, 96 k-points, 768-point k-mesh for the density of states): 14 s on 16 vCPUs (AMD EPYC).", "Our DFT code, r²SCAN+SOC single point with density of states (9 atoms, 96 k-points, 768-point k-mesh for the density of states): 39 s on 16 vCPUs (AMD EPYC).", "Together these used 32 vCPU-minutes."]}}